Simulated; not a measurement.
{"material": "amorphous GeO₂", "defect": "Si in place of Ge", "method": "These results are calculated by density functional theory, in the hybrid HSE06 unless a key names another functional. The film is modelled by 6 periodic cells, with no surface, which were chosen from 11 for a low energy and a wide gap. First the learned potential PET-MAD-S 1.6 quenched them from the melt at about 60 K/ps, with springs to keep hot anions from pairing. r²SCAN then aged each by keeping whichever of over 100 local disturbances lowered it, and r²SCAN+rVV10 relaxed it to zero stress. Plain r²SCAN then relaxed its atoms once more. Each site is a random Ge atom of a cell. The film only relaxes about the defect, and isn't melted or annealed with it, so an impurity that was there during growth may be bonded otherwise. Our plane-wave PAW DFT code relaxed each charge at fixed volume and spin, first in r²SCAN (500 eV) from distorted starts and from the neighbouring charges' structures, and then in HSE06 (450 eV) from the best of those, at the k-point (¼, ¼, ¼), with Γ too for the band edges. Spin–orbit coupling and zero-point motion are left out. Charged cells have Kumagai and Oba's correction, and vertical levels that of Gake et al., both in our own code, with the film's dielectric constants from perturbation theory in r²SCAN, at Γ in one to three of its cells.", "known_error": "In our tests, mostly on vacancies, H and main-group guests in oxides and nitrides, a site's thermodynamic level in HSE06 moved by 0.05 eV in VASP at the same structures (root mean square), by 0.2 in a cell four times as large, and by 0.2 with 60% more starts, which moved a mean of six sites by 0.1. Most hardly moved, and a few by 1 eV or more. Those starts moved HSE06's vertical levels by 0.4 eV, and formation energies in both HSE06 and r²SCAN by 0.2, apart from two sites in Si₃N₄. Where we compared them, HSE06's gaps of such cells lay from about 1.5 eV under measured ones (SiO₂ and AlN) to about 1 over (Nb₂O₅), so whether a level near an edge is in a real film's gap isn't settled.", "check_against_measurements": "In HSE06, eleven vertical levels in amorphous oxides were 0.9 eV from measured absorption, photoemission and detrapping energies (root mean square), which misses our bar of 0.6, though an absorption also has the attraction that these leave out. The error in a change was 1.2 eV, against 2.1 for predicting none. HSE06's thermodynamic levels in two silicate glasses failed against redox potentials in melts: under 80% of pairs were in order, and changes were worse than predicting none. A melt compensates each charge and these cells don't, and the errors follow the defect's charge, by about 1 eV for each unit.", "definitions": "A level is the Fermi level at which two relaxed charges are equal in energy, whatever barrier lies between them. A vertical level keeps the atoms of its first charge, and has no attraction between electron and hole. Each method's edges are its own highest filled and lowest empty levels of the same cell with nothing added. They can be tail states, and they and the film's own traps can lie on the miscoordinated atoms that a fast quench leaves. U is the level at which a charge gains an electron less that at which it loses one. It is given only at sites where every carrier is on or beside the defect, and the spin on the Si changes in both steps with no bond between anions made or broken, so its mean needn't be the difference of the mean levels. A carrier counts as spread if under about half of it lies in a sphere of 15 atoms' volume. So small a cell can't hold a shallow, hydrogen-like state. A state with no unpaired electron is spin-restricted. Each method has its own state of each charge, which is the lowest that it found, except that one with a spread carrier has to be 0.7 eV lower to count, and one with a carrier trapped elsewhere 0.5 eV. Charges that weren't tried can be lower, as the film itself can trap further carriers. A bond is any contact within 0.45 Å of the covalent radii's sum that no third atom bridges at over 80°. Formation energies have the Fermi level at the method's own valence edge, and exchange atoms with Si and Ge. They leave out what the glass itself gained, where undoing the defect shows a gain. If the Si held all the change, its formal valence would be the charge plus 4. An atom's spin or share is that in its Voronoi cell.", "charges_tried": ["+1", "0", "−1", "−2"], "site": "4 of 6", "place_angstrom": [4.07, 6.73, 11.26], "bonds_of_the_Ge_that_was_there_in_r2scan": "O at 1.73, O at 1.74, O at 1.75, O at 1.75 Å", "the_host_cells_atoms_by_number_of_bonds_in_r2scan": {"Ge": {"4": 35, "5": 1}, "O": {"2": 71, "3": 1}}, "structure_before_relaxing_made_from_the_r2scan_host": {"lattice_angstrom": [[11.869, 0.055, -0.05], [0.055, 12.059, -0.165], [-0.05, -0.165, 12.231]], "positions_angstrom": {"Ge1": [2.55, 2.88, 2.69], "Ge2": [0.16, 8.13, 9.55], "Ge3": [2.22, 9.86, 6.77], "Ge4": [2.23, 8.12, 4.3], "Ge5": [9.19, 2.96, 6.04], "Ge6": [11.21, 7.44, 3.66], "Ge7": [11.16, 3.97, 8.07], "Ge8": [5.9, 1.23, 11.0], "Ge9": [8.82, 8.25, 9.52], "Ge10": [4.68, 5.85, 8.45], "Ge11": [6.89, 10.37, 10.67], "Ge12": [6.5, 4.24, 6.69], "Ge13": [1.86, 4.73, -0.04], "Ge14": [11.54, 9.73, 1.49], "Ge15": [11.7, 7.22, 0.14], "Ge16": [7.9, 3.45, 0.23], "Ge17": [6.11, 8.48, 0.77], "Ge18": [5.13, 2.55, 4.39], "Ge19": [2.1, 11.96, 1.6], "Ge20": [2.7, 9.53, 9.87], "Ge21": [6.92, 7.27, 6.94], "Ge22": [1.34, 5.29, 4.46], "Ge23": [8.05, 2.07, 3.3], "Ge24": [4.08, 11.91, 5.46], "Ge25": [1.48, 6.04, 7.77], "Ge26": [4.33, 10.14, 2.8], "Ge27": [8.66, 8.74, 4.87], "Ge28": [9.0, 0.45, 7.82], "Ge29": [9.6, 11.22, 3.54], "Ge30": [2.97, 0.39, 11.22], "Ge31": [6.05, 11.85, 8.08], "Ge32": [10.84, 10.35, 6.32], "Ge33": [8.56, 6.64, -0.04], "Ge34": [0.94, 2.29, 9.94], "Ge35": [9.85, 2.2, 10.27], "O36": [4.37, 1.22, 11.84], "O37": [3.28, 5.21, 11.53], "O38": [9.49, 7.68, 3.72], "O39": [2.87, 8.48, 5.87], "O40": [5.21, 7.05, 7.27], "O41": [9.08, 0.69, 3.06], "O42": [11.48, 9.03, -0.09], "O43": [8.48, 9.67, 10.5], "O44": [2.34, 1.27, 9.86], "O45": [1.59, 5.37, 6.18], "O46": [4.82, 11.51, 6.96], "O47": [8.25, 10.3, 4.19], "O48": [10.06, 11.11, 7.69], "O49": [2.01, 1.22, 2.9], "O50": [0.86, 10.82, 2.06], "O51": [10.17, 6.46, 0.57], "O52": [7.54, 5.65, 6.63], "O53": [7.71, 5.16, 0.26], "O54": [5.86, 9.32, 11.59], "O55": [7.14, 8.13, 5.43], "O56": [6.97, 11.96, 11.39], "O57": [2.97, 5.57, 8.55], "O58": [11.41, 1.43, 10.43], "O59": [11.81, 8.03, 2.08], "O60": [10.42, 8.44, 8.9], "O61": [5.25, 6.39, 10.01], "O62": [7.65, 2.96, 6.9], "O63": [6.16, 10.44, 9.09], "O64": [4.88, 11.04, 4.17], "O65": [0.99, 5.97, 0.82], "O66": [6.55, 1.58, 4.04], "O67": [5.6, 1.16, 9.27], "O68": [3.53, 10.83, 10.68], "O69": [0.2, 6.82, 10.7], "O70": [10.42, 4.11, 6.49], "O71": [7.63, 2.86, 1.83], "O72": [0.49, 8.37, 4.62], "O73": [2.22, 3.44, 1.09], "O74": [8.57, 6.8, 10.47], "O75": [0.52, 10.03, 7.06], "O76": [4.27, 3.02, 2.95], "O77": [3.05, 8.03, 10.7], "O78": [5.58, 4.02, 5.22], "O79": [4.06, 1.57, 5.38], "O80": [1.22, 7.71, 8.17], "O81": [4.9, 7.24, 0.55], "O82": [5.77, 9.34, 2.24], "O83": [9.91, 8.88, 6.08], "O84": [9.36, 2.65, 11.87], "O85": [0.59, 2.75, 8.27], "O86": [3.69, 11.22, 1.59], "O87": [1.74, 0.5, 0.17], "O88": [1.66, 3.67, 3.96], "O89": [2.48, 11.26, 5.71], "O90": [5.43, 4.32, 8.06], "O91": [10.85, 11.23, 4.78], "O92": [9.81, 1.43, 6.62], "O93": [7.74, 8.15, 8.17], "O94": [8.78, 1.07, 9.45], "O95": [2.99, 9.04, 3.05], "O96": [2.46, 6.46, 3.79], "O97": [8.94, 3.17, 4.34], "O98": [7.73, 7.87, 0.89], "O99": [10.05, 10.32, 2.1], "O100": [0.96, 9.63, 10.01], "O101": [9.92, 3.64, 9.26], "O102": [11.85, 5.51, 8.38], "O103": [7.47, 12.08, 7.09], "O104": [0.98, 3.76, 10.89], "O105": [3.17, 9.77, 8.22], "O106": [11.57, 5.76, 3.92], "O107": [6.6, 2.77, 11.36], "Si108": [4.07, 6.73, 11.26]}}, "gap_in_hse06_ev": 5.14, "gap_in_r2scan_ev": 3.87, "levels": [{"charges": "+1/0", "above_valence_edge_in_hse06_ev": 0.98, "below_conduction_edge_in_hse06_ev": 4.16, "above_valence_edge_in_r2scan_ev": 0.18, "notes_on_hse06": ["Here a carrier lies mainly on the film's atoms beyond the defect's first neighbours at charge +1, in a trap that the film has anyway or that the defect made."]}, {"charges": "0/−1", "above_valence_edge_in_hse06_ev": 5.27, "below_conduction_edge_in_hse06_ev": -0.14, "above_valence_edge_in_r2scan_ev": 4.21, "notes_on_hse06": ["Here it lies above the conduction edge, so charge −1 is at best metastable.", "Here a carrier lies mainly on the film's atoms beyond the defect's first neighbours at charge −1, in a trap that the film has anyway or that the defect made."]}, {"charges": "−1/−2", "above_valence_edge_in_hse06_ev": 4.13, "below_conduction_edge_in_hse06_ev": 1.01, "above_valence_edge_in_r2scan_ev": 3.26, "notes_on_hse06": ["Here a carrier lies mainly on the film's atoms beyond the defect's first neighbours at charge −1 and −2, in a trap that the film has anyway or that the defect made."]}, {"charges": "0/−2", "above_valence_edge_in_hse06_ev": 4.7, "below_conduction_edge_in_hse06_ev": 0.44, "above_valence_edge_in_r2scan_ev": 3.73, "notes_on_hse06": ["Here a carrier lies mainly on the film's atoms beyond the defect's first neighbours at charge −2, in a trap that the film has anyway or that the defect made."]}], "states_in_hse06": [{"charge": "+1", "unpaired_electrons": 1, "carriers": "some trapped elsewhere in the film", "lowest_of_the_charges_tried_at_fermi_levels": "below 0.98 eV", "formation_energy_in_r2scan_ev": -3.93, "correction_included_in_hse06_ev": 0.25, "bonds_of_the_added_Si": "O at 1.60, O at 1.62, O at 1.62, O at 1.63 Å", "atoms_with_most_spin": [{"atom": "O80", "spin": 0.91, "from_the_added_atom_angstrom": 4.3, "bonds": "Ge at 1.77 Å"}], "other_minima": [{"uncorrected_energy_over_this_in_hse06_ev": 0.59, "unpaired_electrons": 1}, {"uncorrected_energy_over_this_in_hse06_ev": 0.75, "unpaired_electrons": 1}], "unpaired_electrons_tried_in_either_method": [1], "starts": {"HSE06": 3, "r²SCAN": 9}, "largest_force_ev_per_angstrom": 0.038, "relaxed_positions_of_atoms_that_moved_over_0.15_angstrom": {"Ge2": [-0.22, 8.77, 10.6], "Ge4": [2.25, 8.15, 4.13], "Ge6": [11.15, 7.56, 3.54], "Ge13": [1.93, 4.55, -0.03], "Ge14": [11.43, 9.9, 1.34], "Ge15": [11.58, 6.73, 0.47], "Ge22": [1.27, 5.29, 4.32], "Ge25": [1.55, 5.94, 7.62], "Ge30": [2.96, 0.35, 11.05], "Ge31": [6.16, 11.75, 7.99], "Ge33": [8.38, 6.53, -0.01], "O36": [4.32, 1.25, 11.63], "O37": [2.99, 5.56, 11.67], "O39": [2.92, 8.57, 5.66], "O40": [5.29, 7.09, 7.47], "O42": [10.99, 9.85, -0.31], "O44": [2.25, 1.14, 9.67], "O45": [1.4, 5.22, 6.05], "O46": [5.04, 11.27, 6.79], "O48": [10.25, 11.25, 7.77], "O50": [0.92, 10.75, 1.9], "O51": [9.96, 6.23, 0.66], "O53": [7.49, 5.09, 0.28], "O57": [3.03, 5.46, 8.37], "O59": [11.62, 8.06, 1.77], "O60": [10.5, 8.43, 9.32], "O61": [5.05, 6.29, 10.19], "O64": [4.73, 11.13, 4.05], "O65": [0.73, 5.36, 0.96], "O67": [5.64, 1.06, 9.13], "O68": [3.61, 10.82, 10.53], "O69": [0.29, 7.25, 11.33], "O70": [10.34, 4.25, 6.55], "O72": [0.51, 8.51, 4.3], "O73": [2.58, 3.32, 0.99], "O75": [0.54, 9.85, 6.99], "O76": [4.26, 2.98, 3.1], "O78": [5.5, 4.01, 5.37], "O79": [4.11, 1.54, 5.53], "O80": [1.52, 7.7, 7.83], "O81": [4.79, 7.3, 0.45], "O88": [1.52, 3.71, 3.71], "O89": [2.49, 11.31, 5.87], "O90": [5.57, 4.35, 8.21], "O93": [7.96, 8.06, 8.14], "O95": [3.02, 9.0, 2.85], "O99": [10.08, 10.28, 2.3], "O100": [1.06, 9.76, 10.06], "O101": [9.98, 3.8, 9.37], "O103": [7.63, 12.01, 7.1], "O104": [1.22, 3.68, 10.77], "O105": [3.19, 9.58, 8.16], "O106": [11.54, 5.89, 3.74]}}, {"charge": "0", "unpaired_electrons": 0, "lowest_of_the_charges_tried_at_fermi_levels": "above 0.98 eV and below 4.70 eV", "formation_energy_in_r2scan_ev": -3.75, "bonds_of_the_added_Si": "O at 1.60, O at 1.62, O at 1.62, O at 1.63 Å", "other_minima": [{"uncorrected_energy_over_this_in_hse06_ev": 0.19, "unpaired_electrons": 0}], "unpaired_electrons_tried_in_either_method": [0], "starts": {"HSE06": 2, "r²SCAN": 9}, "largest_force_ev_per_angstrom": 0.028, "relaxed_positions_of_atoms_that_moved_over_0.15_angstrom": {"O37": [3.16, 5.45, 11.52], "O54": [5.9, 9.46, 11.67], "O57": [2.98, 5.46, 8.45], "O73": [2.36, 3.54, 1.07], "O81": [4.86, 7.29, 0.36], "O82": [5.65, 9.25, 2.25]}}, {"charge": "−1", "unpaired_electrons": 1, "carriers": "some trapped elsewhere in the film", "formation_energy_in_r2scan_ev": 0.45, "correction_included_in_hse06_ev": 0.32, "bonds_of_the_added_Si": "O at 1.60, O at 1.61, O at 1.62, O at 1.63 Å", "atoms_with_most_spin": [{"atom": "Ge14", "spin": 0.46, "from_the_added_atom_angstrom": 5.7, "bonds": "O at 1.78, O at 1.90, O at 1.94, O at 2.05 Å"}, {"atom": "O42", "spin": 0.19, "from_the_added_atom_angstrom": 5.3, "bonds": "Ge at 1.88, Ge at 1.94, Ge at 2.21 Å"}, {"atom": "O50", "spin": 0.18, "from_the_added_atom_angstrom": 6.0, "bonds": "Ge at 1.72, Ge at 1.90 Å"}], "other_minima": [{"uncorrected_energy_over_this_in_hse06_ev": 0.43, "unpaired_electrons": 1, "carriers": "some spread over the cell"}], "unpaired_electrons_tried_in_either_method": [1], "starts": {"HSE06": 2, "r²SCAN": 12}, "largest_force_ev_per_angstrom": 0.029, "relaxed_positions_of_atoms_that_moved_over_0.15_angstrom": {"Ge2": [0.1, 8.07, 9.93], "Ge6": [11.23, 7.53, 3.37], "Ge14": [11.44, 9.92, 0.94], "Ge15": [11.55, 7.01, 0.22], "Ge19": [1.96, 12.02, 1.68], "Ge29": [9.6, 11.12, 3.38], "O37": [3.09, 5.47, 11.6], "O41": [9.06, 0.61, 2.93], "O42": [10.96, 8.66, -0.45], "O44": [2.29, 1.11, 9.86], "O45": [1.21, 5.75, 6.14], "O46": [4.89, 11.37, 6.92], "O49": [1.91, 1.33, 2.93], "O51": [10.02, 6.22, 0.59], "O53": [7.53, 5.12, 0.22], "O57": [2.99, 5.52, 8.25], "O59": [11.78, 8.08, 1.76], "O60": [10.46, 8.21, 9.0], "O61": [5.07, 6.24, 10.09], "O65": [0.73, 5.66, 0.95], "O69": [0.42, 6.64, 10.9], "O72": [0.46, 8.47, 4.38], "O73": [2.45, 3.52, 1.14], "O74": [8.39, 6.82, 10.54], "O77": [3.23, 7.99, 10.59], "O79": [4.2, 1.58, 5.51], "O80": [1.22, 7.74, 8.48], "O81": [4.83, 7.29, 0.37], "O86": [3.6, 11.36, 1.64], "O88": [1.75, 3.8, 4.05], "O97": [9.06, 3.05, 4.31], "O98": [7.61, 7.8, 0.96], "O99": [10.01, 10.18, 1.99], "O100": [0.96, 9.56, 10.31], "O104": [1.15, 3.64, 10.91], "O105": [3.02, 9.91, 8.27], "O106": [11.61, 5.86, 3.7]}}, {"charge": "−2", "unpaired_electrons": 0, "carriers": "some trapped elsewhere in the film", "lowest_of_the_charges_tried_at_fermi_levels": "above 4.70 eV", "formation_energy_in_r2scan_ev": 3.72, "correction_included_in_hse06_ev": 1.21, "bonds_of_the_added_Si": "O at 1.59, O at 1.61, O at 1.62, O at 1.63 Å", "trapped_pairs": [{"what": "a pair of electrons", "mainly_on": [{"atom": "Ge14", "share": 0.44, "from_the_added_atom_angstrom": 5.9, "bonds": "O at 1.81, O at 1.86 Å"}, {"atom": "O50", "share": 0.18, "from_the_added_atom_angstrom": 6.2, "bonds": "Ge at 1.71, Ge at 1.86 Å"}]}], "unpaired_electrons_tried_in_either_method": [0, 2], "starts": {"HSE06": 1, "r²SCAN": 20}, "largest_force_ev_per_angstrom": 0.04, "relaxed_positions_of_atoms_that_moved_over_0.15_angstrom": {"Ge1": [2.63, 3.06, 2.81], "Ge2": [0.0, 7.89, 9.88], "Ge3": [2.15, 10.02, 6.74], "Ge4": [2.13, 8.3, 4.14], "Ge6": [11.17, 7.52, 3.13], "Ge9": [9.05, 8.1, 9.8], "Ge11": [7.06, 10.35, 10.56], "Ge12": [6.67, 4.3, 6.8], "Ge14": [11.45, 10.34, 0.91], "Ge15": [11.34, 6.79, 0.05], "Ge16": [7.71, 3.44, 0.24], "Ge18": [5.23, 2.64, 4.53], "Ge19": [2.01, 12.19, 1.7], "Ge20": [2.5, 9.36, 9.85], "Ge21": [7.13, 7.31, 7.15], "Ge22": [1.27, 5.51, 4.41], "Ge26": [4.29, 10.31, 2.71], "Ge30": [2.88, 0.18, 11.24], "Ge33": [8.26, 6.52, -0.02], "Ge34": [1.01, 2.15, 9.95], "O36": [4.33, 1.01, 11.71], "O37": [2.99, 5.64, 11.92], "O38": [9.47, 7.63, 3.56], "O39": [2.69, 8.68, 5.74], "O40": [5.41, 7.07, 7.52], "O41": [8.98, 0.57, 2.97], "O42": [10.51, 8.14, -1.02], "O43": [8.65, 9.71, 10.46], "O44": [2.18, 0.89, 9.79], "O45": [1.13, 5.88, 6.09], "O46": [4.94, 11.36, 6.85], "O49": [2.04, 1.44, 3.01], "O50": [0.73, 11.14, 2.15], "O51": [9.82, 6.01, 0.51], "O52": [7.72, 5.68, 6.81], "O53": [7.29, 5.1, 0.3], "O54": [5.98, 9.4, 11.51], "O55": [7.25, 8.03, 5.54], "O56": [7.06, 11.97, 11.25], "O57": [3.1, 5.48, 8.05], "O58": [11.41, 1.63, 10.68], "O59": [11.62, 7.89, 1.47], "O60": [10.48, 7.96, 8.75], "O61": [4.96, 6.03, 10.22], "O64": [4.81, 11.18, 4.11], "O65": [0.37, 5.26, 0.73], "O68": [3.29, 10.58, 10.85], "O69": [0.59, 6.61, 10.96], "O72": [0.39, 8.54, 4.08], "O73": [2.48, 3.56, 1.18], "O74": [8.11, 6.77, 10.53], "O76": [4.36, 3.13, 3.12], "O77": [3.28, 7.93, 10.44], "O78": [5.73, 4.11, 5.33], "O79": [4.21, 1.66, 5.55], "O80": [1.29, 7.69, 8.49], "O81": [4.8, 7.42, 0.37], "O82": [5.7, 9.52, 2.11], "O84": [9.2, 2.78, 11.83], "O85": [0.54, 2.54, 8.3], "O86": [3.62, 11.47, 1.6], "O87": [1.73, 0.69, 0.23], "O88": [1.78, 3.89, 4.1], "O89": [2.48, 11.48, 5.8], "O90": [5.6, 4.32, 8.16], "O91": [10.68, 11.34, 4.86], "O92": [9.94, 1.45, 6.72], "O93": [7.92, 8.21, 8.35], "O95": [3.0, 9.18, 2.93], "O96": [2.47, 6.62, 3.78], "O97": [9.1, 3.03, 4.32], "O98": [7.57, 7.8, 0.98], "O99": [10.17, 10.19, 2.18], "O100": [0.82, 9.42, 10.28], "O102": [12.1, 5.33, 8.52], "O104": [1.63, 3.55, 10.75], "O105": [2.97, 9.92, 8.26], "O106": [11.6, 5.88, 3.61], "O107": [6.45, 2.68, 11.39]}}]}